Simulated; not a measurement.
{"formula": "Ag5Cl8", "space_group": "C2/m", "property": "relaxed structure and formation energy", "method": {"name": "r²SCAN+rVV10", "program": "dft"}, "notes": ["The hull is built from a list of measured and predicted phases of these elements, in the same method. Most of those were relaxed by a learned potential and then loosely by DFT, which in a few left the potential's cell as it was.", "In our tests the cohesive energies of 22 transition metals missed by 0.4 eV per atom on average, and a compound carries its elements' errors in proportion.", "The states at the Fermi level are averaged over about 0.1 eV.", "A label such as Ag1 counts that element's sites, in the structure's order.", "The formation energy is relative to fcc Ag and Cl₂ molecules.", "Our list of phases has no other structure of this formula, so none was compared.", "Without a U, r²SCAN+rVV10 can turn an insulating oxide or halide with moments into a metal.", "r²SCAN+rVV10 can give a metal moments that are too large, or that the real one lacks, and can choose the wrong order."], "caution": "Some of these results are doubtful; see the notes after them.", "values": {"formation_energy_eV_per_atom": -0.599, "energy_above_hull_meV_per_atom": 30, "cohesive_energy_eV_per_atom": 2.62, "band_gap_eV": 0.0, "states_at_fermi_level_per_eV_per_atom": 0.44, "unenhanced_sommerfeld_coefficient_mJ_per_K2_per_mol_of_atoms": 1.03, "density_g_per_cm3": 4.51, "volume_Å3_per_atom": 23.31, "magnetic_order": "ferromagnetic", "kind_of_order_is_decided_in_this_method": false, "net_moment_μB_per_formula_unit": 2.04, "dimensions_of_bonding": 3, "is_polar": false, "nearest_neighbours_Å": {"Ag–Cl": 2.49}, "neighbours": {"Ag1": "6 Cl (4 at 2.56 and 2 at 2.82 Å) and 2 Ag at 3.18 Å [AgCl₆ octahedron, uneven bonds, angles 87 to 93°]", "Ag2": "6 Cl (2 at 2.49, 2 at 2.50 and 2 at 3.00 Å) [AgCl₆ octahedron, uneven bonds, angles 84 to 94°]", "Ag3": "6 Cl at 2.53 to 3.09 Å and 1 Ag at 3.18 Å [AgCl₆ octahedron, uneven bonds, angles 86 to 96°]", "Cl1": "4 Ag (2 at 2.50, 1 at 2.82 and 1 at 3.09 Å, the nearest two 96° apart)", "Cl2": "3 Ag (2 at 2.49 and 1 at 2.82 Å, the nearest two 92° apart)", "Cl3": "4 Ag (3 at 2.53 to 2.63 and 1 at 3.00 Å)"}, "lowest_mixture_of_other_formulas": [{"formula": "Ag3Cl5", "space_group": "C2/m", "share_of_atoms": 0.821, "formation_energy_eV_per_atom": -0.621, "structure_is_by_analogy": true}, {"formula": "Ag3Cl4", "space_group": "P-1", "share_of_atoms": 0.179, "formation_energy_eV_per_atom": -0.66, "structure_is_by_analogy": true}], "energy_above_that_mixture_meV_per_atom": 30}, "structure": {"cell": {"a": 11.977, "b": 7.305, "c": 8.83, "beta": 128.32}, "sites": [["Ag", "2a", 0, 0, 0], ["Ag", "4h", 0, 0.2548, 0.5], ["Ag", "4i", 0.2714, 0, 0.0121], ["Cl", "4i", 0.0434, 0, 0.353], ["Cl", "4i", 0.4466, 0, 0.6422], ["Cl", "8j", 0.1936, 0.2454, 0.1488]], "relaxed_in": "r²SCAN+rVV10", "before_relaxation": {"source": "a calculated one from the Alexandria database", "space_group": "C2/m", "cell": {"a": 12.635, "b": 7.393, "c": 9.448, "beta": 127.91}, "sites": [["Ag", "2a", 0, 0, 0], ["Ag", "4h", 0, 0.2526, 0.5], ["Ag", "4i", 0.2747, 0, 0.0146], ["Cl", "4i", 0.033, 0, 0.3526], ["Cl", "4i", 0.4593, 0, 0.6424], ["Cl", "8j", 0.1836, 0.2396, 0.1233]]}}, "notes_on_the_results": {"notes": ["DFT reaches this structure both by itself and after a learned potential has taken the relaxation's first steps. No distortion of lower symmetry was looked for, except any that an order of spins or orbitals brings, so the crystal may be unstable against one.", "Another state ties with parallel spins, which are shown by convention.", "Through its 6 Cl, Ag1 shares faces with 2 Ag, and corners with 12 Ag (Ag–Cl–Ag 128 to 132°). Through its 6 Cl, Ag2 shares edges with 6 Ag, and corners with 4 Ag (Ag–Cl–Ag 128 to 132°). Through its 6 Cl, Ag3 shares a face with 1 Ag, edges with 6 Ag, and corners with 2 Ag (Ag–Cl–Ag 130°).", "The magnetic order is undecided, since the lowest states are too close to rank with confidence."], "on_the_method": {"known_error": "On compounds with a large volume per atom in our tests, it missed measured formation enthalpies by 0.06 eV per atom and volumes by 1.7% on average. Its competing phases and elements may have used any of our builds. Put on one zero, their energies agreed within 0.13 meV per atom in nine of ten, but about one magnetic run in fifty ended in another state."}}, "run_times": {"relaxation_and_ground_state": ["The learned potential PET-MAD, first guess at the structure, which DFT may not use (13 atoms): 14 s on 4 vCPUs (AMD EPYC).", "r²SCAN+rVV10 single point, 3 runs (13 atoms): from 32 s (3×3×3 k-mesh, spin-polarised) to 75 s (36 k-points, spin-polarised) on 4 vCPUs (Intel Xeon), summing to 2.3 min.", "r²SCAN+rVV10 single point, 21 runs (spin-polarised): from 7 s (13 atoms, 4×4×4 k-mesh, light settings) to 66 s (26 atoms, 168 k-points) on 16 vCPUs, summing to 7.2 min.", "r²SCAN+rVV10 relaxation, 4 runs (13 atoms, spin-polarised): from 7 s (48 k-points, 2 steps) to 2.0 min (5×5×5 k-mesh, 12 steps) on 16 vCPUs, summing to 3.1 min.", "r²SCAN+rVV10 single point with band energies (13 atoms, 336 k-points, bands at 206 k-points, spin-polarised): 71 s on 16 vCPUs (Intel Xeon).", "Together these used 3.2 vCPU-hours."]}}